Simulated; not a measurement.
{"film": "amorphous In–Ga–Zn oxide (In:Ga:Zn = 4:1:1)", "defect": "one added H", "series": "Added H atoms in amorphous In–Ga–Zn oxide (In:Ga:Zn = 4:1:1), from site to site", "method": "Plane-wave PAW DFT in our DFT code, at the one k-point (¼, ¼, ¼) and at the film's own fixed lattice. r²SCAN found the structures, with the middle of a smooth cutoff at 330 eV in the searches and then at 540 eV. HSE06, DD-PBE0 and HISS are single points at those structures, at 510 eV. DD-PBE0 has 1/ε∞ = 0.257 of exact exchange, by the film's calculated ε∞, and HISS is a double range-separated hybrid. An even number of electrons was relaxed without spin, and then tested for a lower magnetic state in r²SCAN, but in the hybrids only at saddles with a narrow gap. \"HSE06, relaxed\" is no single point, but has each structure converged again in HSE06. At each charge DFT relaxed starting structures about the site, and for a full shell that stayed there a learned potential proposed more. The lowest form at the site was taken, which needn't be the lowest in the cell. Where hops were searched, it then settled, step by step, into any lower minimum that it reaches with its electrons kept, either over less than 0.2 eV or, if that minimum is no hop away, by a way no higher than its lowest hop. Values are for the settled form unless they say otherwise. H was searched throughout one sphere, of radius 3.5 Å about an O, so its forms lie at different places. At +1 it's a hydroxyl. At −1 it was searched as H⁻ on metal, and separately as a hydroxyl beside two electrons that metals trap within 4.2 Å of the H, and a level takes the lower of those in each method unless it says otherwise. That second search mostly began by drawing two metals together as the O between them made way. It had no learned potential, hops or settling, so how fast its form arises is unknown, and charge 0 wasn't started from it. A formation energy has the Fermi level at the conduction edge, counts O from ½O₂ and H from ½H₂ at rest, and has Kumagai and Oba's correction for a charge's images. A level (q/q′) is the Fermi level at which those charges tie. Levels are counted from the same method's conduction edge in the perfect cell, with its atoms at rest, so a negative one is in the gap and a positive one in the band. That edge is at Γ, from a 2×2×2 mesh. Electrons that spread over more than a quarter of the atoms are the band's, and give no value. Atoms' shares and charges, lengths and harmonic wavenumbers are r²SCAN's. A free energy adds the ideal gas and three modes for each atom that comes or goes, and no other change in the film's vibrations or edges. To see whether the glass itself had relaxed, each full shell's form was undone, with any missing O put back in the best of up to 25 holes. A form one hop away wasn't, and may include such a gain. It's the end of one of the lowest few hops, and others may end lower. In, Ga and Zn count as bonded to O within 2.65, 2.35 and 2.5 Å, and to H within 2.45, 2.2 and 2.25. A bond to O is broken or made if it passes that by 0.15 Å on both sides. Coordinates are in Å from the O, the vacant site, the H or the middle of two H.", "film's_making": "The film is modelled by 7 cubic, periodic and stoichiometric cells of 174 atoms, with no surface and no hydrogen of their own. A learned potential cooled each from a melt, at 10 K/ps from 1,900 to 700 K, at no pressure. 1 more of this film's cells was dropped for beginning to crystallise. r²SCAN relaxed the cells to zero pressure, though a cube keeps a shear stress of about 1 GPa, and aged them: it put a vacancy (neutral, and +2) or a proton at each O, or a hydride beside each metal atom, relaxed, undid that and relaxed again, and kept any form that was over 0.04 eV lower with no O–O or metal–metal bond. A wider search can still find lower ones. A sputtered or ALD film isn't made so, and its structure may differ.", "known_errors": "At 34 sites r²SCAN's search was repeated with twice the effort and another seed. Of their 60 forms, 49 kept their energy within 0.05 eV. Seven came out lower, by up to 0.4 eV (about 30% of r²SCAN's gap), and four higher, by up to 0.75. Forms in five compositions were relaxed again in cells eight times as large, in r²SCAN at the lower cutoff and with no new search. Some bare vacancies then gave their electrons to the band, and fell by 0.4 to 1.5 eV (30% of r²SCAN's gap or more), so the small cell can hold forms that a film wouldn't. They were all three neutral ones whose filled level lay within 0.3 eV of the conduction edge, three of 13 from there to 0.7, and seven of nine at +1 within 0.6, but none of 13 deeper forms. With electrons kept at the defect, 39 levels moved by 0.05 eV (root mean square; 4% of that gap), and 81 formation energies by 0.06, but 20 others, in which more than five atoms move over 0.5 Å, by 0.18 (15%). At the same structures, 16 r²SCAN levels differed in VASP by 0.04 eV, and 40 formation energies by 0.07 (root mean squares; 3 and 5% of the gap). From each method's conduction edge, 29 levels lay on average 0.57 eV higher in r²SCAN than in the RPA with G₀W₀'s edge, and 0.40 higher in HSE06 (19 and 14% of G₀W₀'s gap). DD-PBE0's and HISS's differed from the RPA's by 2 and 5% of it (root mean squares), though their gaps are 17% wider. Those tests were made before the hydroxyl was searched at −1. With about twice the starts its energy stayed within 0.05 eV at 17 of 24 sites, fell at six, by up to 0.3 eV (about 25% of r²SCAN's gap), and rose at one, by 0.4. A site then also starts from the whole cell's other minima, which lowered about one in eight, by a median of 0.3 eV and up to 1.2. Others may be missed by as much. In cells eight times as large, 20 forms with two electrons trapped beside one H were relaxed again too. Five of the nine whose filled level lay over r²SCAN's conduction edge or within 0.3 eV of it gave them to the band, but none of 11 deeper ones. With their electrons kept, their levels moved by 0.05 eV (root mean square; 3% of r²SCAN's gap). With the hydroxyl, 13 r²SCAN levels differed in VASP by 0.02 eV (2% of the gap), and 11 lay on average 0.57 eV over the RPA's, HSE06's 0.36 over, DD-PBE0's 0.04 under and HISS's 0.06 over (19, 12, 1 and 2% of G₀W₀'s gap). The correction for images puts its whole charge at the H, which by a model of two point charges lowers its level by about 0.02 eV.", "lab_check": "We found no measured thermodynamic level or formation energy of this defect in an amorphous film, so those and their trends with composition are unchecked. r²SCAN and HSE06 make H a shallow donor in crystalline ZnO, In₂O₃ and β-Ga₂O₃, as H or muonium is observed to be, while DD-PBE0 and HISS put its (+1/−1) level 0.3 eV under β-Ga₂O₃'s conduction edge. In dense amorphous InGaZnO₄ each method makes the lowest H⁺ stabler than the lowest H⁻ up to the conduction edge, in all eight cells, and in HSE06 no neutral atom was stable at any of 58 sites, as measured carriers and muons imply. A hydroxyl beside two trapped electrons, which was searched after that check, is stabler than the cell's lowest H⁺ at the edge in one of them in DD-PBE0 and HISS, and in none in r²SCAN or HSE06. With no bar set, H⁻'s filled level there (at the 50 or so sites where it stood out from the valence band) was on average 27% shallower in HSE06 than a measured state that grows with H but may be OH's, and 3 to 6% deeper in HISS and DD-PBE0. Five of hydrogen's harmonic wavenumbers in crystalline ZnO and In₂O₃ were 5.3% from measured ones in r²SCAN (root mean square, with the stretches' anharmonicity taken out), which just misses our bar of 5%. HSE06's gap of amorphous InGaZnO₄ is 21% under measured ones, and DD-PBE0's and HISS's are 8 to 9% over.", "cell": {"atoms": "In48 Ga12 Zn12 O102", "side_Å": 13.17, "film's_density_g/cm³": 6.37}, "site": "cell 6, site 86, an O that was chosen at random, apart from its cell's others", "cell's_gap_eV": {"r²SCAN": 1.11, "HSE06": 2.15, "DD-PBE0": 2.91, "HISS": 3.1, "HSE06, relaxed": 2.23}, "calculated_static_permittivity_in_the_correction": 14.0, "charges": [{"charge": "+1", "starting_structures": "55, of which 8 went to another place or bonding", "hydrogen_is": "a hydroxyl", "hydrogen": [{"nearest_O_Å": 0.971, "next_O_Å": 2.3, "between_those_O_Å": 2.62, "nearest_O's_metals": "Ga at 1.93 Å (5 O), In at 2.25 Å (6 O)", "Bader_charge_e": 0.59}], "from_the_chosen_site_Å": 3.12, "film's_change": {"furthest_move": "O by 0.94 Å", "move_over_0.5_Å": "4 O and 1 Zn", "bonds_broken": "1 In–O, 1 Ga–O and 1 Zn–O", "bonds_made": "2 In–O, 1 Ga–O and 1 Zn–O"}, "atoms_within_3.5_Å_xyz": "H 0.00 0.00 0.00; O 0.64 -0.58 0.44; Ga 0.14 -0.25 2.28; O 1.17 1.97 0.23; O -1.18 0.99 1.75; Ga 2.41 0.88 -0.60; In 1.08 -2.24 -1.02; O -2.46 0.63 -0.96; O 2.28 -0.52 -1.84; O -0.54 -1.85 -2.32; O 0.02 1.74 -2.61; Zn -0.61 -0.11 -3.14; In -3.03 0.44 1.07; O -0.77 -1.88 2.71; In 0.11 3.25 -1.06; O -0.06 -3.46 0.34", "H's_wavenumbers_cm⁻¹": [3670, 1044, 616], "formation_energy_eV": {"r²SCAN": -1.09, "HSE06": -0.91, "DD-PBE0": -0.58, "HISS": -0.55, "HSE06, relaxed": -0.85}, "of_which_the_images'_correction_in_r²SCAN_eV": 0.08, "to_add_for_a_free_energy_eV": {"for its H, against 0.05 bar of H₂": {"100 °C": 0.45}}}, {"charge": "0", "searched_without": "any start from the hydroxyl beside trapped electrons, which with one electron may be a form too, and the lowest", "starting_structures": "2, of which 2 gave electrons to the conduction band", "no_form": "r²SCAN found none here, and the hybrids weren't tried."}, {"charge": "−1", "searched_as": "H⁻ on metal", "starting_structures": "45, of which 8 went to another place or bonding and 17 gave electrons to the conduction band", "hydrogen_is": "H on metal", "hydrogen": [{"nearest_O_Å": 2.513, "its_metals": "Zn at 1.75 Å (3 O), In at 1.84 Å (5 O)", "Bader_charge_e": -0.43}], "from_the_chosen_site_Å": 3.08, "film's_change": {"furthest_move": "O by 1.64 Å", "move_over_0.5_Å": "5 O", "bonds_broken": "5 In–O and 1 Zn–O", "bonds_made": "2 In–O"}, "atoms_within_3.5_Å_xyz": "H 0.00 0.00 0.00; Zn -0.36 0.94 -1.44; In 1.40 -1.02 0.63; O -1.45 -0.53 -1.98; O 1.61 0.48 2.26; O 2.72 0.74 -0.32; O -2.39 1.71 0.22; O 0.17 -2.30 1.86; O 0.13 2.83 -1.11; O 2.09 -1.93 -1.17; Zn -1.12 -2.40 -1.74; O 1.02 0.97 -3.04; Ga 2.51 1.97 1.09", "H's_wavenumbers_cm⁻¹": [1588, 808, 598], "highest_filled_Kohn–Sham_level_with_over_8%_on_H,_where_near_or_over_the_valence_edge_eV": {"r²SCAN": -0.96, "HSE06": -1.84, "DD-PBE0": -2.58, "HISS": -2.62, "HSE06, relaxed": -1.94}, "formation_energy_eV": {"r²SCAN": 1.41, "HSE06": 1.3, "DD-PBE0": 0.96, "HISS": 0.86, "HSE06, relaxed": 1.23}, "of_which_the_images'_correction_in_r²SCAN_eV": 0.08, "to_add_for_a_free_energy_eV": {"for its H, against 0.05 bar of H₂": {"100 °C": 0.3}}}, {"charge": "−1", "searched_as": "a hydroxyl beside two trapped electrons", "starting_structures": "92, of which 69 gave electrons to the conduction band, 10 went to another place or bonding and 2 trapped their charge elsewhere in the film", "hydrogen_is": "a hydroxyl", "hydrogen": [{"nearest_O_Å": 0.968, "next_O_Å": 2.1, "between_those_O_Å": 2.78, "nearest_O's_metals": "Zn at 1.98 Å (4 O), In at 2.17 Å (6 O)", "Bader_charge_e": 0.57}], "trapped_electrons": {"of_the_highest_filled_level": "Ga with 3 O has 19% (and gains 0.65 e), Zn with 3 O has 18% (and gains 0.38 e)", "closest_of_those_metals": "Ga–Zn at 2.44 Å, against 4.27 in the perfect film"}, "from_the_chosen_site_Å": 3.22, "film's_change": {"furthest_move": "Ga by 1.83 Å", "move_over_0.5_Å": "1 Ga and 4 O", "bonds_broken": "1 In–O, 3 Ga–O and 1 Zn–O", "bonds_made": "1 Ga–O and 1 Zn–O"}, "atoms_within_3.5_Å_xyz": "H 0.00 0.00 0.00; O 0.41 -0.47 -0.74; O -1.56 1.41 -0.14; Zn 0.13 0.84 -2.20; In 2.27 -1.38 -0.08; O 2.41 0.12 1.58; In -2.09 1.24 1.92; Ga -2.70 0.61 -1.39; O -0.20 1.74 2.57; O 1.09 -2.69 1.14; Ga 1.21 0.60 2.88; O 0.95 2.57 -1.73; O -2.65 -0.76 1.82; Zn -2.70 -1.98 0.20; O -1.68 0.65 -2.93", "H's_wavenumbers_cm⁻¹": [3700, 845, 548], "trapped_electrons'_Kohn–Sham_level_eV": {"r²SCAN": 0.1, "HSE06": -0.29, "DD-PBE0": -0.96, "HISS": -0.65, "HSE06, relaxed": -0.51}, "formation_energy_eV": {"r²SCAN": 1.36, "HSE06": 1.25, "DD-PBE0": 0.93, "HISS": 0.96, "HSE06, relaxed": 1.2}, "of_which_the_images'_correction_in_r²SCAN_eV": 0.04, "to_add_for_a_free_energy_eV": {"for its H, against 0.05 bar of H₂": {"100 °C": 0.43}}, "relaxed_at_+1,_in_r²SCAN_at_the_lower_cutoff": {"over_the_form_given_at_+1_eV": 0.14, "film's_furthest_atom_from_its_first_place_Å": 1.1}}], "level_(+1/−1)_from_the_conduction_edge_eV": {"r²SCAN": 1.22, "HSE06": 1.08, "DD-PBE0": 0.76, "HISS": 0.71, "HSE06, relaxed": 1.03}, "that_level_with_each_form_at_−1_eV": {"searched as H⁻ on metal": {"r²SCAN": 1.25, "HSE06": 1.1, "DD-PBE0": 0.77, "HISS": 0.71, "HSE06, relaxed": 1.04}, "searched as a hydroxyl beside two trapped electrons": {"r²SCAN": 1.22, "HSE06": 1.08, "DD-PBE0": 0.76, "HISS": 0.76, "HSE06, relaxed": 1.03}}, "stable_charge_at_the_conduction_edge,_before_any_hop": {"r²SCAN": "+1", "HSE06": "+1", "DD-PBE0": "+1", "HISS": "+1", "HSE06, relaxed": "+1"}, "those_methods_agree_on_it": true, "notes": ["In the first form at −1, the film doesn't go back once the defect is undone, but in r²SCAN stays 0.41 eV over where it began.", "In the second form at −1, in r²SCAN and HSE06, the highest filled level lies over the conduction edge or within 0.3 eV of it, so in a larger cell the band may take its electrons.", "In the second form at −1, a start whose charge was trapped further off, and so doesn't count as this defect's, lay 0.2 eV lower in the search.", "In the second form at −1, the film doesn't go back once the defect is undone, but in r²SCAN stays 0.24 eV over where it began."], "note_on_the_runs": "A run of rough relaxations has up to four, with the time of all and the steps of the longest.", "run_times": ["rough r²SCAN relaxations of a search, in our DFT code, 32 runs (174 to 175 atoms): 61 to 568 s each on 8 vCPUs (AMD EPYC).", "relaxations with a learned potential, and not DFT, 2 runs (175 atoms): 4 s each on one shared H100.", "r²SCAN relaxation and single point, in our DFT code, 6 runs (174 to 175 atoms): 209 to 296 s each on 8 vCPUs (AMD EPYC).", "single points in HSE06, DD-PBE0, HISS, with the search for lower states, in our DFT code, 3 runs (174 to 175 atoms): 40 to 49 s each on one H200.", "HSE06 relaxation and single point, in our DFT code, 3 runs (174 to 175 atoms): 23 to 33 s each on one H200.", "r²SCAN force constants by finite differences, in our DFT code, 3 runs (175 atoms): 233 to 971 s each on 8 vCPUs (AMD EPYC, Intel Xeon).", "the molecule H₂ in each method, in our DFT code (2 atoms): 136 s on one H200.", "rough r²SCAN relaxations of a search, in our DFT code, 25 runs (174 to 175 atoms): 284 to 3,415 s each on 4 vCPUs (AMD EPYC, Intel Xeon).", "single points in HSE06, DD-PBE0, HISS, with the search for lower states, in our DFT code (175 atoms): 56 s on one H100.", "HSE06 relaxation and single point, in our DFT code (175 atoms): 30 s on one H100.", "single points in r²SCAN, HSE06, DD-PBE0, HISS, with the search for lower states, in our DFT code (174 atoms): 136 s on one H200.", "single points in HSE06, with the search for lower states, in our DFT code (174 atoms): 39 s on one H200."]}